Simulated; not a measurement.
{"film": "amorphous In–Ga–Zn oxide (In:Ga:Zn = 1:3:2)", "defect": "one H in an oxygen vacancy", "method": "Plane-wave PAW DFT in VASP 6.6.1, with the potentials In_d, Ga_d_GW, Zn, O and H, at 450 eV, in a periodic amorphous cell of about 72 metal atoms, made self-consistent at the one k-point (¼, ¼, ¼). Each run begins with a rough one in PBEsol, which in a charged cell gives a BRMIX warning, as it starts from neutral atoms. Every run is a single point at a structure that r²SCAN relaxed in our DFT code, in a cell that a learned potential had quenched. A defect's structure is a minimum from a search about one site. It needn't be the lowest there, nor its charge the stable one. The cell has one defect for about 100 O, and a uniform background cancels any charge. Its O are matched to the perfect film's by the least movement, which also names any vacant site, and a distance from the defect is from the nearest of that site and its H. r²SCAN and LAK are meta-GGAs, and HSE06 is a screened hybrid. A quadrupole coupling, as NMR sees it, is C_Q = eQV_zz/h, where V_zz is the largest principal value in size of the electric field gradient at the nucleus, with the atoms at rest and no spin. η is that tensor's asymmetry, from 0 to 1, and near 1 the sign of C_Q means little. Q is 2.85783 for ²H, −25.58 for ¹⁷O, 772 for ¹¹⁵In, 107 for ⁷¹Ga and 122 for ⁶⁷Zn, in mb (Pyykkö, Mol. Phys. 116, 1328, 2018), the last good to 8%. The cores are frozen, so their polarisation is left out. The atoms described are any H, any hydroxyl's O, the nearest metal to any H on metal and, where electrons are trapped, the nearby metal or pair of metals whose spheres gain most s electrons in r²SCAN. Beside an H, those must also match the metals that hold the electrons in our DFT code. If that leaves no O or no metal, the most changed one is added, which is that within 4 Å whose 1s level the defect moves most, up or down. In, Ga and Zn count as bonded to O within 2.65, 2.35 and 2.5 Å, and to H within 2.45, 2.2 and 2.25, and H to O within 1.3.", "film's_making": "The film is modelled by 8 cubic, periodic and stoichiometric cells of 168 atoms, with no surface and no hydrogen of their own. A learned potential cooled each from a melt, at 10 K/ps from 1,900 to 700 K, at no pressure. r²SCAN relaxed the cells to zero pressure, though a cube keeps a shear stress of about 1 GPa, and aged them: it put a vacancy (neutral, and +2) or a proton at each O, or a hydride beside each metal atom, relaxed, undid that and relaxed again, and kept any form that was over 0.04 eV lower with no O–O or metal–metal bond. A wider search can still find lower ones. A sputtered or ALD film isn't made so, and its structure may differ.", "known_errors": "Against PySCF's r²SCAN with all electrons in 11 small molecules, the gradients at In, Ga and Zn were on average 10 to 12% too small with the usual potentials, and 2 to 4% with semicore ones, which free the next s and p shells. With either they were about 4% too small at O, and 3% too large at H. In four cells of amorphous InGaZnO₄, semicore potentials raised In's by 10%, Ga's by 9% and Zn's by 4%. No value here is corrected for that. In five defects' cells with the usual potentials, a cutoff of 600 eV or four k-points moved an element's in r²SCAN by under 1% on average. No larger cell was tried, and no second code has repeated a film.", "lab_check": "Against seven measured couplings of Zn, Ga and O in crystalline oxides and hydroxides, r²SCAN's median miss was 20%, which misses our bar of 15%, LAK's 20% and HSE06's 18%. r²SCAN's were 20 to 26% too small at three Ga, 43% at the one Zn, and up to 17% too large at three O. With semicore potentials, which we tried afterwards, its median miss was 18%. We found none at In or H, or in a film.", "series": "Quadrupole couplings: single H atoms in oxygen vacancies in amorphous In–Ga–Zn oxide (In:Ga:Zn = 1:3:2)", "cell": {"name": "cell 2, site 85", "atoms_with_no_defect": "In12 Ga36 Zn24 O96", "side_Å": 12.81, "film's_density_g/cm³": 5.48}, "charge": "+1", "hydrogen_is": "H on metal", "metals_about_the_vacant_site_in_the_perfect_film": "GaZn3", "atoms_within_4_Å_of_the_defect_or_described_below,_by_their_numbers_in_this_cell,_xyz_in_Å": "the vacant site: 0.10 -0.06 0.06; H 167: 0.00 0.00 0.00; Ga 14: -0.62 1.19 -0.91; Zn 69: 1.55 0.33 1.49; Zn 58: 1.47 -0.72 -1.41; Zn 60: -1.53 -1.34 0.98; O 122: 0.37 -1.42 2.17; O 121: -2.46 0.23 0.66; O 130: 0.91 1.29 -2.05; O 78: 2.76 0.26 -0.17; O 118: -0.75 2.74 0.14; O 86: -0.22 -1.47 -2.43; O 142: 2.06 -2.26 -0.18; O 139: -0.77 -2.89 0.13; O 165: 0.75 1.87 2.24; Ga 44: 0.87 -2.83 1.07; O 115: -2.23 0.92 -1.91; Ga 15: -1.07 2.56 2.13; Zn 70: -2.14 -1.07 -2.72; O 109: 3.03 -0.44 2.48; Ga 37: -0.47 -3.45 -1.65; In 10: 3.12 1.75 -1.57; O 98: 2.33 3.16 -0.10; Ga 23: -3.86 0.35 -0.65; O 162: -2.27 -1.45 2.92; Ga 29: 0.67 3.92 -0.15; O 101: -1.80 1.31 3.30", "nuclei": [{"nucleus": "²H of atom 167", "is": "an H on metal", "neighbours_(and_how_many_O_each_metal_has)": "Ga at 1.62 Å (3 O), Zn at 2.16 Å (5 O), Zn at 2.18 Å (4 O); nearest O at 2.56 and 2.59 Å", "C_Q_MHz": {"r²SCAN": 0.058, "LAK": 0.06, "HSE06": 0.059}, "η": {"r²SCAN": 0.12, "LAK": 0.12, "HSE06": 0.11}}, {"nucleus": "¹⁷O of atom 122", "is": "the most changed O within 4 Å", "neighbours_(and_how_many_O_each_metal_has)": "Ga at 1.85 Å (4 O), Ga at 1.86 Å (4 O), Zn at 2.22 Å (4 O), Zn at 2.24 Å (4 O)", "from_the_defect_Å": 2.52, "in_the_perfect_film": "Ga at 1.82 Å (4 O), Ga at 1.84 Å (4 O), Zn at 2.25 Å (5 O), Zn at 2.41 Å (5 O)", "moved_from_there_Å": 0.22, "in_the_perfect_film_in_r²SCAN": {"C_Q_MHz": -3.92, "η": 0.59}, "C_Q_MHz": {"r²SCAN": 3.6, "LAK": 3.45, "HSE06": 3.68}, "η": {"r²SCAN": 0.73, "LAK": 0.71, "HSE06": 0.76}}, {"nucleus": "⁷¹Ga of atom 14", "is": "the nearest metal to an H on metal", "neighbours": "O at 1.87, 1.91 and 1.92 Å; H at 1.62 Å; nearest metal Zn at 2.88 Å", "from_the_defect_Å": 1.62, "in_the_perfect_film": "O at 1.82, 1.88, 1.89 and 1.92 Å; nearest metal Zn at 2.87 Å", "moved_from_there_Å": 0.11, "in_the_perfect_film_in_r²SCAN": {"C_Q_MHz": -10.5, "η": 0.62}, "C_Q_MHz": {"r²SCAN": -9.7, "LAK": -9.9, "HSE06": -9.7}, "η": {"r²SCAN": 0.8, "LAK": 0.79, "HSE06": 0.79}}], "other_atoms_within_4_Å": {"columns": "the atom (and its neighbours), its distance from the defect in Å, C_Q in MHz in the perfect film in r²SCAN, the same here in r²SCAN, LAK and HSE06, and η here in r²SCAN", "rows": ["Zn 69 (4 O and 1 H, was 5 O) 2.07 26.6 22.3 22.7 -22.9 0.98", "Zn 58 (5 O and 1 H, was 6 O) 2.12 11.1 14.3 14.5 14.3 0.76", "Zn 60 (4 O, was 5 O) 2.26 -26.2 -35.8 -36.2 -37.4 0.82", "O 121 (InGaZn) 2.56 2.80 1.97 1.77 2.12 0.79", "O 130 (InGaZn2) 2.59 -3.72 -3.47 -3.39 -3.60 0.85", "O 78 (InZn3) 2.68 -2.63 -2.40 -2.22 -2.54 0.93", "O 118 (Ga3) 2.84 4.52 4.73 4.54 4.89 0.48", "O 86 (Ga2Zn2) 2.85 2.95 2.56 2.47 2.58 0.92", "O 142 (InGaZn2) 2.96 -3.15 -3.02 -2.84 -3.18 0.14", "O 139 (Ga2Zn) 2.96 4.52 4.65 4.39 4.80 0.37", "O 165 (Ga2Zn) 2.99 5.03 5.56 5.23 5.73 0.18", "Ga 44 (4 O) 3.04 12.4 15.6 15.6 16.1 0.27", "O 115 (Ga3Zn) 3.08 -2.97 -2.99 -2.90 -3.09 0.46", "Ga 15 (5 O) 3.49 26.8 24.3 24.5 25.0 0.38", "Zn 70 (4 O) 3.62 -20.3 -19.5 -20.0 -20.2 0.36", "O 109 (GaZn3, was GaZn2) 3.81 -4.23 -3.68 -3.50 -3.81 0.80", "Ga 37 (5 O) 3.84 17.6 -19.0 -19.3 -19.8 0.82", "In 10 (6 O) 3.88 -300 283 279 296 0.86", "O 98 (InGa2) 3.92 5.52 5.58 5.18 5.81 0.44", "Ga 23 (5 O) 3.93 38.8 33.3 33.5 34.5 0.14", "O 162 (InGa2Zn) 3.96 4.12 4.02 3.75 4.17 0.34", "Ga 29 (4 O) 3.98 -6.7 6.7 6.6 6.8 0.74", "O 101 (InGa2) 3.98 4.93 4.80 4.54 4.94 0.67"]}, "run_times": ["r²SCAN ground state, with core levels and field gradients, in VASP, 2 runs (168 atoms): 660 to 745 s each on 16 vCPUs (AMD EPYC).", "LAK ground state, with core levels and field gradients, in VASP (168 atoms): 590 s on 16 vCPUs (AMD EPYC).", "HSE06 ground state, with core levels and field gradients, in VASP (168 atoms): 3,868 s on 16 vCPUs (AMD EPYC)."]}